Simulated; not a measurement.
{"subject": "Ge with Te on 0.463% of the Ge sites (2.0×10²⁰ cm⁻³)", "series": ["Dopants on 0.463% of the Ge sites of Ge (2.0×10²⁰ cm⁻³)", "Te in Ge"], "host": {"name": "Ge", "space_group": "Fd-3m", "conventional_vectors_ang": {"a": [5.676, 0.0, 0.0], "b": [0.0, 5.676, 0.0], "c": [0.0, 0.0, 5.676]}, "about": "Its lattice was relaxed beforehand in our DFT code, with r²SCAN. Its conduction edge is taken at L, whose valleys hold nearly all of its electrons, though at this lattice most of these methods put the valley at Γ a little lower.", "conduction_edge_at": "L", "valence_edge_at": "Γ"}, "cell": {"about": "One neutral dopant in a periodic cell with the undoped lattice, so the dopants form an ordered array, all of them substitutional, with no pairs, clusters or compensating defects. It doesn't show whether so much can be dissolved, or how much of it would be active in a real sample. In particular, one neutral dopant can't form a negative DX centre by taking another's electron.", "formula": "Ge215Te", "nearest_dopants_apart_ang": 17.0, "vectors_ang": [[17.029, 0.0, 0.0], [0.0, 17.029, 0.0], [0.0, 0.0, 17.029]]}, "structure": {"method": "r²SCAN in VASP 6.6.1 (our patched build), on a k-mesh of 3×3×3, through Γ, with our own optimiser. PBEsol first relaxed 6 starts with no symmetry in a cell of 64 atoms: the dopant on its site, with its neighbours moved out or in, with a bond broken in either of two ways, and shaken. r²SCAN then relaxed the lowest few there, each with the symmetry that it nearly had, and the best once more with no symmetry and a bond stretched. The lowest, and up to three others that might be lower at this concentration, were then relaxed in this cell. A form with less symmetry is taken only if it's lower by about 0.03 eV. In r²SCAN, a dopant whose valence differs from the replaced atom's began with a moment, and unless one is given lost it, or was lower without it. A hybrid's own relaxation, which wasn't run, might trap a carrier that this leaves free.", "known_error": "The search can miss a lower form for a dopant with two or more spare electrons. ", "site": "Ge site, beside 4 Ge", "point_group": "-43m", "keeps_the_site's_symmetry": true, "dopant's_move_ang": 0.0, "bonds_ang": ["Ge 2.743", "Ge 2.743", "Ge 2.743", "Ge 2.743"], "the_replaced_atom's_bonds_ang": ["Ge 2.458", "Ge 2.458", "Ge 2.458", "Ge 2.458"], "atoms_near_the_dopant_ang": ["Te 0.000 0.000 0.000", "Ge -1.583 -1.584 -1.583", "Ge -1.583 1.583 1.584", "Ge 1.584 -1.584 1.584", "Ge 1.584 1.583 -1.583", "Ge 0.022 2.882 2.883", "Ge -0.022 2.882 -2.883", "Ge -0.022 -2.882 2.883", "Ge 0.022 -2.883 -2.882", "Ge 2.883 0.022 2.883", "Ge 2.883 -0.022 -2.882", "Ge 2.883 2.882 0.022", "Ge 2.883 -2.882 -0.022", "Ge -2.883 -0.022 2.883", "Ge -2.883 0.022 -2.883", "Ge -2.883 2.882 -0.022", "Ge -2.883 -2.882 0.022"]}, "lattice_strain": {"no_result": "It's left out, as this cell's k-mesh is too coarse. "}, "bands": {"method": "Each method is a self-consistent run in VASP 6.6.1 (our patched build) on the structure above, with a Gaussian smearing of 0.08 eV and no spin–orbit coupling. Our own script unfolds its orbitals by projecting them on the host's Bloch states. A doped cell's band edge is where most of the weight of the host's edge state has gone, so the dopant's own states may lie in the gap beyond it. Where the dopant splits degenerate states, an edge or valley is the mean of those that fold onto one k-point of the cell. Changes are from the same cell with no dopant, and an edge's own shift is against the mean potential at the cores of the host's atoms beyond the dopant's neighbours. A share on an atom is that of the weight within all the atoms' spheres. Carriers count as free where over half of their orbital (or 35%, if that gives a whole number of them) lies on the host's few states nearest the edge, or nearly all on its nearest dozen, and the edge itself holds some. Two filled orbitals that share one such state evenly count as one. The plane waves reach 330 eV, with the PAW files Ge_GW and Te_GW. The array folds host states near the conduction edge onto each other, and the dopant's self-consistent potential mixes them. The scattering potential is the root-mean-square matrix element between those that first become nearly level, about 0.03 eV from the edge and 1.11 Å⁻¹ apart, times the cell's volume. Where a second band is nearly level at the same wavevector, the mean includes the element with it too, which may be zero by symmetry. In the Born approximation the rate of scattering between them goes as its square. It isn't a mobility, and says nothing of scattering between other states. It's left out where the dopant mixes them strongly with further levels.", "known_error": "Which of a dopant's carriers are bound, and its own levels, weren't checked against measurements, and one dopant in a cell can't be a mixture of charge states. Mo on 6.25% of In₂O₃'s In sites has no free electrons here in HSE06, though measured Mo-doped films have 2 to 5×10²⁰ cm⁻³. In our tests on F in ZnO and Al in Si, a cutoff of 620 eV with finer grids moved the meta-GGAs' change of gap, Fermi level and mass by at most 1%. For Al in 54 atoms of Si, a finer k-mesh moved HSE06's by 3%, 1% and under 1%. The array's shape matters. For 147 dopants in two shapes of cell, scaled to one concentration, r²SCAN's change of gap differed by a median of 0.012 eV (28% of it), and for one in ten by over 0.04 eV, or more than its own size.", "r²SCAN, a meta-GGA": {"k_mesh": "3×3×3, through Γ", "spin": "It was started with a moment, and the array's moments are all parallel. An edge's level is the two spins' mean.", "outcome": "The dopant mixes so strongly with the host's conduction band that its electrons are neither clearly free nor clearly bound, so they are given no number, Fermi level or mass.", "undoped_gap_eV": 0.448, "gap_change_eV": -0.021, "conduction_edge": {"shift_eV": -0.052, "weight_kept_percent": 95, "on_the_dopant_percent": 1.4, "split_in_the_majority_spin_between": [{"shift_eV": -0.171, "weight_percent": 20}, {"shift_eV": -0.022, "weight_percent": 75}], "minority_spin_over_majority_eV": 0.004}, "valence_edge": {"shift_eV": -0.031, "weight_kept_percent": 99, "on_the_dopant_percent": 0.6, "minority_spin_over_majority_eV": 0.0}, "next_valleys": [{"band": "conduction", "at": "Γ", "from_the_edge_when_undoped_eV": -0.062, "change_eV": -0.007}, {"band": "conduction", "at": "0.81 of the way from Γ to X", "from_the_edge_when_undoped_eV": 0.346, "change_eV": -0.003}], "scattering_potential_for_electrons_eV_ang3": 160.0, "notes": ["In this method the undoped conduction band has another state 0.06 eV further into the gap than the edge that is followed, and so a narrower gap than is given."]}, "TASK, a meta-GGA made for band gaps": {"k_mesh": "3×3×3, through Γ", "spin": "It was started with a moment, and the array's moments are all parallel. An edge's level is the two spins' mean.", "outcome": "The dopant mixes so strongly with the host's conduction band that its electrons are neither clearly free nor clearly bound, so they are given no number, Fermi level or mass.", "moment_bohr_magnetons": {"cell": 0.77, "in_the_dopant's_sphere": 0.02, "in_its_neighbours'": 0.26}, "undoped_gap_eV": 0.785, "gap_change_eV": -0.028, "conduction_edge": {"shift_eV": -0.06, "weight_kept_percent": 92, "on_the_dopant_percent": 1.5, "split_in_the_majority_spin_between": [{"shift_eV": -0.264, "weight_percent": 17}, {"shift_eV": -0.027, "weight_percent": 74}, {"shift_eV": 0.33, "weight_percent": 7}], "minority_spin_over_majority_eV": 0.024}, "valence_edge": {"shift_eV": -0.032, "weight_kept_percent": 99, "on_the_dopant_percent": 0.6, "minority_spin_over_majority_eV": 0.003}, "next_valleys": [{"band": "conduction", "at": "Γ", "from_the_edge_when_undoped_eV": -0.077, "change_eV": null}, {"band": "conduction", "at": "0.81 of the way from Γ to X", "from_the_edge_when_undoped_eV": 0.439, "change_eV": 0.016}], "notes": ["In this method the undoped conduction band has another state 0.08 eV further into the gap than the edge that is followed, and so a narrower gap than is given."]}, "LAK, a meta-GGA made for gaps and bonding": {"k_mesh": "3×3×3, through Γ", "spin": "It was started with a moment, and the array's moments are all parallel. An edge's level is the two spins' mean.", "outcome": "The dopant mixes so strongly with the host's conduction band that its electrons are neither clearly free nor clearly bound, so they are given no number, Fermi level or mass.", "moment_bohr_magnetons": {"cell": 0.83, "in_the_dopant's_sphere": 0.0, "in_its_neighbours'": 0.3}, "undoped_gap_eV": 0.754, "gap_change_eV": -0.03, "conduction_edge": {"shift_eV": -0.058, "weight_kept_percent": 90, "on_the_dopant_percent": 1.7, "split_in_the_majority_spin_between": [{"shift_eV": -0.298, "weight_percent": 15}, {"shift_eV": -0.026, "weight_percent": 75}, {"shift_eV": 0.257, "weight_percent": 9}], "minority_spin_over_majority_eV": 0.03}, "valence_edge": {"shift_eV": -0.028, "weight_kept_percent": 99, "on_the_dopant_percent": 0.6, "minority_spin_over_majority_eV": 0.001}, "next_valleys": [{"band": "conduction", "at": "Γ", "from_the_edge_when_undoped_eV": 0.032, "change_eV": null}, {"band": "conduction", "at": "0.81 of the way from Γ to X", "from_the_edge_when_undoped_eV": 0.301, "change_eV": 0.008}]}, "no_result": {"HSE06": "It wasn't run in this cell."}}, "run_times": ["PBEsol relaxation of a doped cell in VASP, 6 runs (64 atoms): 140 to 529 s each on 8 vCPUs (AMD EPYC, Intel Xeon).", "r²SCAN relaxation of a doped cell in VASP, 2 runs (64 atoms): 631 to 1,078 s each on 16 vCPUs (AMD EPYC).", "r²SCAN relaxation of a doped cell in VASP, 3 runs (64 to 216 atoms): 838 to 2,180 s each on 32 vCPUs (AMD EPYC).", "r²SCAN bands of the doped cell in VASP, 2 runs (216 atoms): 2,712 to 4,172 s each on 32 vCPUs (AMD EPYC).", "r²SCAN bands of the undoped cell in VASP (216 atoms): 2,334 s on 32 vCPUs (Intel Xeon).", "r²SCAN bands of the undoped cell with carriers in a uniform background in VASP (216 atoms): 2,115 s on 32 vCPUs (AMD EPYC).", "TASK bands of the doped cell in VASP (216 atoms): 4,841 s on 32 vCPUs (AMD EPYC).", "TASK bands of the undoped cell in VASP (216 atoms): 1,925 s on 32 vCPUs (AMD EPYC).", "TASK bands of the undoped cell with carriers in a uniform background in VASP (216 atoms): 2,578 s on 32 vCPUs (AMD EPYC).", "LAK bands of the doped cell in VASP (216 atoms): 3,498 s on 32 vCPUs (AMD EPYC).", "LAK bands of the undoped cell in VASP (216 atoms): 1,874 s on 32 vCPUs (Intel Xeon).", "LAK bands of the undoped cell with carriers in a uniform background in VASP (216 atoms): 1,687 s on 32 vCPUs (Intel Xeon).", "r²SCAN stress of the doped cell in VASP (216 atoms): 4,697 s on 32 vCPUs (AMD EPYC).", "r²SCAN stress of the undoped cell in VASP (216 atoms): 2,072 s on 32 vCPUs (AMD EPYC)."]}